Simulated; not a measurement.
{"formula": "TbCuGe", "space_group": "P6_3mc", "property": "optical response and colour of a metal", "method": {"name": "r²SCAN", "program": "our DFT code", "known_error": "In our tests on 21 metals, its reflectance near 633 nm missed the measured one by 4 percentage points in the median, but by 19 to 28 in copper, TiN and AuAl₂, and in an earlier test by 38 in VN."}, "notes": ["The spectrum is that of independent particles, without local fields or spin–orbit coupling. The free electrons' damping isn't calculated, but taken as 0.1 eV. The transitions between bands are smeared by 0.1 eV, and their lifetimes, which would smooth peaks and dips, are left out.", "A reflectance is a flat surface's at normal incidence, and the colour is that of its mirror reflection in daylight. They and ε are means over polarisations. The film is free-standing and has that mean ε, and the sunlight is AM1.5G. The sphere is far smaller than the wavelength, and a value for a range is a mean over photon energy.", "r²SCAN puts the filled d bands of Cu too high, so any transitions from them begin too low, in a true metal by some tenths of an eV. The 4f electrons of Tb are held in the core, so every transition from or to them is missing.", "The lowest plasmon is taken as the first energy at which ε₁ rises through zero with an ε₂ under 2, or under 5 if that zero is sharp. The strongest peak of energy loss can lie far higher. Over 8 eV ε₁ often grazes zero, so the plasmon can be many eV wide, and another zero could have counted. Its energy hasn't been tested against measurement.", "The remaining notes are on the crystal's structure and ground state.", "Tb is calculated as trivalent, with its 4f electrons held in the core, so their moment and levels are left out. Its PAW file is pslibrary's, regenerated with an added f projector that was set by agreement with VASP."], "values": {"unscreened_plasma_energy_of_free_electrons_eV": 2.55, "least_unscreened_plasma_energy_over_polarisations_eV": 1.63, "polarisation_of_plasmon_and_onset": "across c", "lowest_plasmon_eV": 14.94, "interband_onset_eV": null, "reflectance_percent": {"450 nm": 37, "550 nm": 52, "633 nm": 63, "650 nm": 63}, "permittivity_at_633_nm": {"ε1": -7.3, "ε2": 22}, "interband_ε2": {"0.5 eV": 9.8, "0.75 eV": 7.1, "1 eV": 15, "1.25 eV": 56, "1.5 eV": 28, "2 eV": 19, "3 eV": 8.3, "5 eV": 9.9}, "plasmonic_quality_−ε1/ε2_at_633_nm": 0.33, "colour_CIELAB": {"L*": 78, "a*": 4, "b*": 16, "C*": 17}, "sunlight_absorbed_by_an_opaque_piece_percent": 47, "daylight_through_a_10_nm_film_percent": 32, "width_of_hyperbolic_range_eV": 0.09, "absorption_of_a_small_sphere_in_water_um2_per_um3": {"400 to 700 nm": 20, "700 to 1350 nm": 3.3}, "mean_interband_ε2_from_800_to_2500_nm": 24}, "structure": {"cell": {"a": 4.2, "c": 7.496}, "sites": [["Tb", "2a", 0, 0, 0], ["Cu", "2b", "1/3", "2/3", 0.2361], ["Ge", "2b", "1/3", "2/3", 0.7621]], "relaxed_in": "r²SCAN", "starting_structure": "a calculated one from the Materials Project"}, "ground_state": {"method": "r²SCAN", "program": "our DFT code", "energy_above_hull_meV_per_atom": 0, "magnetic_order_without_4f_moments": "none"}, "notes_on_the_results": {"notes": ["The free electrons' plasma energy is 2.55 eV (2.9 across c and 1.6 along c). The plasmon is given for light polarised across c, where the crystal conducts best. That polarisation's ε₁ first rises through zero at 0.60 eV, but with an ε₂ of 9.2 that is too damped to count as a plasmon. The lowest zero that is sharp, or has little loss, is the plasmon at 14.94 eV.", "Up to 8 eV, the mean ε₂ of the transitions between bands has local peaks of 57 at 1.2 eV and 12 at 3.8 eV. For light polarised across c, the ε₂ of the transitions between bands is already over 1 at 0.3 eV, the lowest energy that is looked at, so no onset is given. A clear window, in which it stays under 1 just above the plasmon, is looked for only where the plasmon lies under 5 eV.", "At 633 nm, depending on the polarisation, it reflects 62% across c and 64% along c, a contrast of 3 points by the unrounded values.", "Between 0.5 and 5 eV, a small sphere of it in water absorbs with its most prominent peak at 2.70 eV, where its cross-section for each volume is 27 μm² per μm³ and ε is −1.0 + 8.3i for the polarisation that absorbs most. By 5 eV that cross-section has risen further, to 51. The sphere's plasmon needs ε₁ near −3.5 and a small ε₂.", "From 0.40 eV to 0.49 eV the crystal is hyperbolic: ε₁ is negative for one polarisation and positive for another, and in both larger in size than ε₂. The loss matters least at 0.45 eV, where ε is −22 + 18i across c and 24 + 19i along c. Its lower end is set by the positive ε₁, and just beyond it ε is 22 + 22i along c. Its upper end is set by the negative ε₁, and just beyond it ε is −13 + 14i across c."]}, "run_times": {"this_property": ["Our DFT code, r²SCAN single point with independent-particle optics (6 atoms, 600 k-points, 44 empty bands): 8.8 min on 4 vCPUs (AMD EPYC)."]}}